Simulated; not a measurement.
{"material": "amorphous SiO₂/largely crystalline HfO₂ with an oxide layer of 75% B and 25% Ti", "family": "dipole layers between amorphous silica and largely crystalline hafnia", "design": {"dopant": "B", "codopant": "Ti", "share": 25}, "added_cations_1e14_per_cm2": {"B": 5.44, "Ti": 1.81}, "method": "Learned potentials made this structure. NEP89 quenched the two films, and PET-MAD relaxed them, and then, with every mass set to 25 u, melted the middle of the stack at 5000 K, held it at 3200 K for 4.5 ps, cooled it to 1400 K in 9 ps and then to 100 K, and relaxed it. r²SCAN at 500 eV (PAW, Γ point, dipole correction) then relaxed it for up to 12 steps, towards 0.12 eV/Å. Atoms tagged 0 stayed where the potentials put them, and those tagged 2 moved as one body. The undoped stacks' and crystalline oxides' values were calculated beforehand in the DFT code, with the same PAW files. A threshold shift is the vacuum step of a blank, which is the same stack with a layer of HfO₂, less this stack's.", "check_against_measurements": "This method missed its check: for six elements, differences between mean shifts were 0.32 V off, where 0.25 was allowed and predicting no change gives 0.44. That supports a large change's direction, and not its size. The other quantities are unchecked. No measured shift was compared for B. Measured with Ti alone, in other stacks: about +0.25 V for 1 nm of its oxide (Maeng et al., Applied Physics Letters 96, 082905, 2010).", "limits": "There is no silicon channel, gate metal or fixed charge, and the layer was put at the interface by hand. The potentials have no explicit long-range electrostatics. PET-MAD's energies favour large dipoles more than r²SCAN's do, so it probably exaggerates differences between layers. The slab's free faces can set its gap. The melt's height is fixed by an assumed volume for each oxide, which the added thickness mostly repeats.", "note": "This is one small glass. Its step scatters from glass to glass by 0.6 to 1.2 V, depending on the layer, so only the mean of many is a prediction. A state's shares are as the DFT code divides it among the atoms, and another division would give other shares.", "zero_of_the_shifts": "The blank only adds HfO₂ to HfO₂, which should shift nothing, yet its vacuum step lies 0.26 ± 0.05 V from that of the stack with no layer, for an unknown cause. So the zero of these shifts is unsure by about that much, and those from the blank were mostly more negative than the measured ones. This layer's mean shift is negative from the blank and positive from the stack with no layer, so the calculation doesn't show which way it moves a threshold.", "threshold_shift_of_all_cells_V": {"mean": -0.088, "standard_error": 0.072, "cells": 128, "mean_from_the_stack_with_no_layer": 0.177}, "r2SCAN": {"vacuum_step_hafnia_less_silica_eV": -2.157, "slab_gap_eV": 2.483, "highest_filled_state_shares": {"O": 0.95, "Si": 0.0, "Hf": 0.02, "Ti": 0.0, "B": 0.03}, "lowest_empty_state_shares": {"O": 0.2, "Si": 0.0, "Hf": 0.03, "Ti": 0.76, "B": 0.01}, "threshold_shift_V": 0.986, "largest_force_left_eV_per_angstrom": 1.055, "dopants": {"B": {"effective_coordination_number": 3.1, "oxygen_bond_angstrom": 1.392, "share_of_its_oxygens_on_Si": 0.24, "share_of_its_oxygens_on_Hf": 0.65}, "Ti": {"effective_coordination_number": 4.77, "oxygen_bond_angstrom": 1.9, "share_of_its_oxygens_on_Si": 0.11, "share_of_its_oxygens_on_Hf": 1.0}}, "Si_O_Si_bridges": 42, "oxygens_on_one_Si": 13, "O_O_bonds": 0}, "structure_from_the_learned_potentials": {"cell_angstrom": [10.5, 10.5, 28.0], "elements": "O O O O O Si Si O O O O O O O Si O O Si O O O Si Si Si Si O O Si O O O Si O Si O O O O O O O Si O O O Si O Si O O Si Si O O Si O Si O O Si Si O O O Si O Si O O Si O Si Hf Hf Hf Hf Hf O O O O Hf O O Hf O Hf Hf Hf O O O O Hf O Hf O O O O O O O O O O O O O O O Hf Hf O Hf O Hf O O O Hf O Hf O O O O Hf O Hf O Hf Hf Hf O O O O O O O O O Hf O O Ti O B O B B O B B O O O O O O Ti O B O", "tags": "111011110011111000011110100010110000011011011000010000010010110001100001212121212122212122111222111222212211211212212212111122111111212212212211111111111111111111111", "positions_angstrom": [[3.057, 8.86, 12.475], [1.987, 6.543, 11.501], [2.121, 4.549, 9.817], [6.349, 4.383, 5.508], [7.279, 10.033, 11.321], [3.332, 7.272, 12.068], [1.671, 4.923, 11.359], [4.589, 7.162, 11.046], [3.03, 7.819, 5.86], [0.044, 4.913, 8.239], [9.253, 8.648, 9.717], [8.038, 3.78, 12.185], [0.081, 0.257, 9.794], [5.902, 2.379, 11.825], [2.939, 10.281, 11.684], [4.617, 9.996, 6.029], [5.6, 1.878, 5.514], [1.66, 4.864, 8.295], [2.139, 3.711, 7.263], [2.614, 4.251, 12.496], [7.455, 5.254, 17.748], [6.374, 3.912, 12.27], [2.606, 9.869, 8.605], [7.954, 4.515, 5.772], [6.024, 6.504, 10.595], [3.749, 8.804, 8.209], [10.024, 2.492, 7.194], [2.183, 3.877, 5.642], [4.402, 2.144, 10.001], [4.959, 3.397, 7.588], [1.671, 0.722, 11.998], [9.369, 3.411, 11.288], [3.728, 3.622, 5.212], [8.817, 10.15, 5.908], [9.662, 0.844, 5.177], [1.021, 2.878, 5.046], [1.15, 9.013, 8.207], [4.445, 4.216, 17.279], [6.255, 6.463, 8.991], [2.187, 6.271, 7.7], [0.095, 4.49, 11.531], [3.008, 6.581, 17.629], [5.723, 0.973, 7.987], [6.862, 8.992, 8.98], [2.744, 9.841, 10.181], [6.803, 7.678, 8.059], [1.872, 5.429, 5.233], [10.202, 9.527, 8.691], [5.679, 7.827, 6.89], [3.202, 10.267, 15.459], [5.149, 3.364, 5.96], [10.038, 2.383, 5.566], [9.385, 9.998, 7.41], [8.171, 4.303, 7.388], [5.798, 0.552, 6.405], [3.09, 0.916, 8.108], [9.48, 3.697, 8.136], [8.848, 3.365, 5.026], [9.861, 1.926, 11.749], [4.233, 8.568, 6.695], [7.736, 8.838, 10.351], [9.085, 3.308, 9.669], [7.244, 10.468, 6.025], [8.555, 5.945, 5.256], [9.135, 7.288, 5.975], [7.304, 0.267, 16.192], [4.457, 1.922, 8.399], [8.223, 7.359, 7.334], [0.26, 7.228, 6.153], [1.817, 6.752, 6.188], [8.934, 8.699, 5.174], [0.13, 0.542, 11.415], [1.109, 1.359, 22.538], [5.553, 1.299, 18.958], [3.703, 3.109, 21.453], [0.308, 4.992, 18.905], [8.952, 6.609, 21.429], [4.07, 3.002, 19.359], [2.587, 4.858, 21.157], [9.045, 6.536, 19.141], [7.832, 4.86, 21.145], [2.976, 10.106, 17.612], [5.074, 3.113, 22.926], [7.516, 10.103, 22.963], [6.368, 1.357, 22.549], [9.353, 10.059, 19.36], [3.704, 6.611, 21.45], [3.713, 8.197, 15.048], [8.95, 10.109, 21.428], [2.26, 3.106, 22.974], [2.085, 1.595, 17.504], [3.541, 2.692, 14.941], [1.394, 3.254, 19.149], [6.369, 4.859, 22.546], [10.318, 3.108, 22.904], [1.113, 4.856, 22.54], [1.388, 10.156, 18.929], [8.316, 9.704, 13.844], [9.396, 1.427, 17.479], [5.113, 1.365, 20.967], [5.114, 8.359, 20.966], [7.517, 6.609, 22.96], [2.259, 6.609, 22.966], [6.671, 10.164, 18.864], [7.833, 8.358, 21.142], [10.36, 1.362, 20.948], [7.484, 2.638, 15.827], [9.343, 3.3, 19.26], [10.361, 8.363, 20.95], [6.062, 4.986, 11.093], [4.599, 8.76, 17.073], [6.37, 8.356, 22.544], [3.459, 4.63, 14.247], [7.517, 3.11, 22.962], [1.112, 8.36, 22.537], [6.544, 6.546, 19.4], [3.702, 10.112, 21.449], [5.073, 10.112, 22.921], [1.732, 8.029, 14.858], [2.258, 10.109, 22.97], [0.36, 8.393, 18.866], [9.956, 8.744, 17.156], [8.4, 9.834, 17.58], [7.434, 7.906, 17.821], [10.319, 6.61, 22.904], [5.073, 6.61, 22.926], [6.7, 2.92, 18.633], [5.619, 8.345, 18.776], [6.063, 1.236, 14.475], [5.633, 4.731, 18.785], [1.604, 4.592, 15.213], [6.56, 10.139, 13.192], [8.95, 3.11, 21.43], [0.34, 1.461, 18.842], [2.585, 1.361, 21.154], [10.361, 4.857, 20.952], [4.104, 6.592, 18.891], [2.588, 8.362, 21.156], [5.111, 4.864, 20.967], [1.124, 6.661, 19.473], [10.317, 10.115, 22.903], [7.832, 1.358, 21.151], [7.256, 7.459, 11.128], [8.444, 3.385, 17.412], [0.055, 6.393, 15.47], [4.362, 0.625, 11.919], [2.906, 3.303, 17.886], [3.683, 6.455, 16.129], [4.878, 1.75, 11.217], [5.339, 8.902, 14.006], [7.039, 1.407, 15.546], [7.725, 6.57, 18.498], [3.701, 6.641, 13.53], [9.514, 9.216, 13.393], [0.486, 7.533, 14.783], [4.099, 10.139, 19.303], [2.201, 8.055, 17.659], [2.138, 5.17, 17.787], [4.6, 1.223, 17.179], [5.464, 4.312, 13.545], [10.206, 4.483, 16.846], [4.322, 1.221, 15.359], [10.022, 8.124, 14.003], [0.516, 5.15, 15.786], [10.084, 9.779, 12.269]]}, "structure_after_r2SCAN": {"cell_angstrom": [10.5, 10.5, 28.0], "elements": "O O O O O Si Si O O O O O O O Si O O Si O O O Si Si Si Si O O Si O O O Si O Si O O O O O O O Si O O O Si O Si O O Si Si O O Si O Si O O Si Si O O O Si O Si O O Si O Si Hf Hf Hf Hf Hf O O O O Hf O O Hf O Hf Hf Hf O O O O Hf O Hf O O O O O O O O O O O O O O O Hf Hf O Hf O Hf O O O Hf O Hf O O O O Hf O Hf O Hf Hf Hf O O O O O O O O O Hf O O Ti O B O B B O B B O O O O O O Ti O B O", "tags": "111011110011111000011110100010110000011011011000010000010010110001100001212121212122212122111222111222212211211212212212111122111111212212212211111111111111111111111", "positions_angstrom": [[3.299, 8.847, 12.308], [2.157, 6.471, 11.429], [2.215, 4.492, 9.751], [6.349, 4.383, 5.508], [7.613, 9.968, 11.415], [3.506, 7.264, 11.85], [1.911, 4.828, 11.321], [4.689, 7.165, 10.77], [3.03, 7.819, 5.86], [0.044, 4.913, 8.239], [9.322, 8.57, 9.675], [8.229, 3.751, 12.129], [0.092, 0.263, 9.762], [6.054, 2.4, 11.544], [3.047, 10.321, 11.637], [4.617, 9.996, 6.029], [5.6, 1.878, 5.514], [1.66, 4.864, 8.295], [2.139, 3.711, 7.263], [3.055, 4.183, 12.27], [8.202, 5.203, 17.164], [6.586, 3.833, 12.132], [2.604, 9.887, 8.561], [7.954, 4.515, 5.772], [6.134, 6.465, 10.507], [3.749, 8.804, 8.209], [10.024, 2.492, 7.194], [2.183, 3.877, 5.642], [4.331, 2.145, 9.946], [4.959, 3.397, 7.588], [1.724, 0.662, 12.028], [9.565, 3.326, 11.278], [3.728, 3.622, 5.212], [8.817, 10.15, 5.908], [9.662, 0.844, 5.177], [1.021, 2.878, 5.046], [1.15, 9.013, 8.207], [5.225, 4.134, 16.68], [6.358, 6.385, 8.914], [2.187, 6.271, 7.7], [0.358, 4.314, 11.569], [3.402, 6.469, 17.331], [5.723, 0.973, 7.987], [6.886, 8.962, 9.035], [2.78, 9.932, 10.134], [6.803, 7.678, 8.059], [1.872, 5.429, 5.233], [10.202, 9.527, 8.691], [5.679, 7.827, 6.89], [3.666, 10.238, 14.991], [5.149, 3.364, 5.96], [10.038, 2.383, 5.566], [9.385, 9.998, 7.41], [8.171, 4.303, 7.388], [5.798, 0.552, 6.405], [3.084, 0.92, 8.026], [9.48, 3.697, 8.136], [8.848, 3.365, 5.026], [9.927, 1.809, 11.777], [4.233, 8.568, 6.695], [7.845, 8.779, 10.356], [9.206, 3.258, 9.68], [7.244, 10.468, 6.025], [8.555, 5.945, 5.256], [9.135, 7.288, 5.975], [7.861, 0.255, 15.29], [4.439, 1.925, 8.359], [8.223, 7.359, 7.334], [0.26, 7.228, 6.153], [1.817, 6.752, 6.188], [8.934, 8.699, 5.174], [0.217, 0.447, 11.386], [1.907, 1.262, 21.89], [6.241, 1.278, 18.307], [4.502, 3.012, 20.805], [1.053, 4.731, 18.275], [9.75, 6.512, 20.781], [4.819, 2.885, 18.72], [3.385, 4.761, 20.509], [9.816, 6.532, 18.512], [8.63, 4.763, 20.497], [3.615, 10.028, 17.146], [5.873, 3.016, 22.278], [8.315, 10.006, 22.315], [7.167, 1.261, 21.901], [10.015, 9.951, 18.657], [4.503, 6.514, 20.802], [4.152, 8.106, 14.734], [9.748, 10.012, 20.78], [3.059, 3.01, 22.326], [2.691, 1.358, 16.941], [3.784, 2.821, 15.086], [2.108, 3.023, 18.533], [7.167, 4.762, 21.898], [11.117, 3.012, 22.256], [1.911, 4.76, 21.892], [2.059, 10.02, 18.486], [8.85, 8.901, 13.882], [9.967, 1.329, 16.803], [5.912, 1.268, 20.319], [5.912, 8.262, 20.318], [8.316, 6.512, 22.312], [3.058, 6.512, 22.318], [7.384, 10.163, 18.048], [8.631, 8.262, 20.494], [11.159, 1.266, 20.3], [7.886, 2.675, 15.326], [10.064, 3.141, 18.647], [11.16, 8.266, 20.302], [6.179, 4.986, 11.08], [5.266, 8.691, 16.53], [7.169, 8.26, 21.896], [3.866, 4.72, 14.037], [8.315, 3.013, 22.314], [1.911, 8.263, 21.889], [7.282, 6.536, 18.758], [4.5, 10.015, 20.801], [5.871, 10.015, 22.273], [2.187, 7.929, 14.557], [3.056, 10.013, 22.322], [0.987, 8.291, 18.172], [10.743, 8.874, 16.439], [9.099, 9.83, 16.772], [8.195, 7.858, 17.146], [11.118, 6.513, 22.256], [5.871, 6.514, 22.278], [7.413, 2.884, 18.115], [6.375, 8.321, 18.126], [6.362, 1.302, 14.004], [6.342, 4.726, 18.17], [1.867, 4.681, 14.534], [7.199, 9.901, 13.362], [9.748, 3.013, 20.782], [0.986, 1.285, 18.185], [3.384, 1.264, 20.506], [11.16, 4.76, 20.304], [4.72, 6.459, 18.396], [3.386, 8.266, 20.508], [5.91, 4.767, 20.319], [2.034, 6.506, 18.463], [11.115, 10.018, 22.255], [8.631, 1.262, 20.503], [7.361, 7.389, 11.079], [9.032, 3.284, 16.843], [0.523, 6.436, 15.45], [4.358, 0.79, 11.924], [3.671, 3.152, 17.17], [4.095, 6.337, 15.768], [4.924, 1.808, 11.126], [5.757, 8.794, 13.746], [7.387, 1.508, 14.944], [8.471, 6.552, 17.852], [4.103, 6.614, 13.225], [9.953, 8.707, 13.113], [0.988, 7.371, 14.474], [4.87, 10.083, 18.716], [2.89, 8.098, 17.063], [2.842, 4.838, 17.135], [5.243, 1.196, 16.532], [5.747, 4.14, 13.477], [10.789, 4.28, 16.334], [4.622, 1.25, 14.814], [10.698, 7.59, 13.351], [0.922, 5.118, 15.34], [10.268, 9.581, 12.096]]}, "run_times": ["melt and quench of 2 cells with the learned potential PET-MAD, 64 runs (165 atoms): 2,406 to 5,073 s each on 4 vCPUs (AMD EPYC, Intel Xeon).", "r²SCAN relaxation, 128 runs (165 atoms): 118 to 1,093 s each on 16 vCPUs (AMD EPYC, Intel Xeon).", "HSE06 single point, 4 runs (165 atoms): 463 to 652 s each on 16 vCPUs (AMD EPYC, Intel Xeon)."]}